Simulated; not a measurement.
{"step": "Ru(cod)(CO)3* → Ru(CO)3* + cod*", "abbreviations": {"cod": "1,5-cyclooctadiene, C8H12"}, "face": "Ru(0001)", "about": "Part of a network of reactions for the thermal atomic layer deposition of Ru on itself. The slab was cut from the crystal at rev-vdW-DF2's lattice (a = 2.711, c = 4.276 Å), and is 6.4 Å thick, with its lowest 50% of atoms held. In rev-vdW-DF2's tests of this slab with Cl, CO and an adatom, a finer k-mesh than the energies' moved an energy of adsorption by up to 0.01 eV (0.5%), a wider cell (where the site was the same) by 0.01 eV (0.6%), and more held layers by 0.07 eV (3.3%), where the percentages are of those energies' mean size.", "method": "Plane-wave PAW DFT in our DFT code. rev-vdW-DF2 made the structures and vibrations, from starts that learned potentials proposed, and r²SCAN+rVV10, optB88-vdW and RPBE are single points on those structures. optB88-vdW is close kin to rev-vdW-DF2, so their agreement shows little, and RPBE has no dispersion, so it binds large fragments too weakly. A star marks what is adsorbed. Each fragment is alone in its cell on a clean face, where a film that grows is crowded and rough. Energies are electronic, with no zero-point energy unless they say so. The slab is Ru100, with its lowest 50 atoms held, in a cell of 1.59 nm² by 25 Å, with a dipole correction. Its k-mesh is 2×2 shifted for structures and 3×3 shifted for energies, which are extrapolated from a Gaussian smearing of 0.2 eV. Each energy had a search for lower electronic states. rev-vdW-DF2's also tested for a magnet, and the other methods have spin only where it found one. Wavenumbers are with the slab held still, so by the reduced mass the stretch of a bond to one of its atoms is too low, by up to about half where that atom is much the lighter. Reactants and products are each at their lowest found, and apart, from runs that aren't among those timed here. For a metal complex that any cycle doses, a whole silane, H2, O2, O3 and N2O, that is only among the forms in which it lands from the gas. Free molecules and solids were relaxed in rev-vdW-DF2 too, in cells and meshes of their own, and each method has one cutoff for them and the slab. Atoms count as bonded within 1.22 times the sum of their covalent radii plus 0.1 Å, and hollows of different stacking aren't told apart.", "search": "The learned potential PET-MAD began 32 scans, and refined the lowest, which it also tried at 24 other places. Another learned potential climbed from 32 copies of the lowest tops. DFT tried 4 of the lowest paths, and a lower one may exist. Moves between sites and conformers are taken to be faster than the step. One calculator jumped between all these structures, which is the likely cause of any warning on its trajectory's energy.", "known_errors": ["Against 15 barriers of small molecules on Ru, Rh, Ir and NiAl, derived from measurements (three are those of functionals that match molecular beams, one of them RPBE), the mean absolute error was 0.41 eV (46% of the mean size) in rev-vdW-DF2, 0.50 (55%) in r²SCAN+rVV10, 0.35 (39%) in optB88-vdW and 0.16 (18%) in RPBE. On average rev-vdW-DF2 put the 7 from the gas 0.56 eV (77%) too low, the 5 splittings on the surface 0.29 eV (31%) too low and the 3 recombinations 0.28 eV (22%) too high. In rev-vdW-DF2, 29 differences between them of over 0.2 eV (0.87 on average) were 58% off, and 86% had the right sign. So rev-vdW-DF2 missed our pass mark (0.2 eV and 25%, with differences under 50% off and 85% right in sign). RPBE met it. Trends between faces are barely tested. No measured case had a halogen, a precursor or a large ligand, or was on Mo or a silicide.", "In all 26 whole reactions that were checked against tabulated enthalpies (of metal halides, carbonyls and RuO₄), all four methods put the way from the gaseous precursor to the film too far uphill, by a mean 1.6 to 1.9 eV a molecule (47% to 57% of the mean size). Their spread doesn't show this error, and how it's shared among the steps is unknown.", "A random 162 steps were searched again on PET-MAD alone, about three times as hard and from another seed. In rev-vdW-DF2 its top was over 0.1 eV lower (about 14% of a typical barrier) in 24, and that much higher in 11. Only 10 of the lower ones were converged saddles that lead to the products, and those were at most 0.5 eV lower.", "As a test of the program alone, VASP made r²SCAN+rVV10 single points on the same structures for 1099 steps of smaller fragments without spin. Its barriers differed from our DFT code's by a mean 0.004 eV (0.6% of their mean size), and by at most 0.03."], "outcome": "The top is a saddle that was converged on DFT's forces, with a negative curvature along its mode. DFT relaxations from its two sides gave the structures before and after it. Those could stop at 0.05 eV/Å, so either may be a shelf and no true minimum.", "reaction_energy_eV": {"rev-vdW-DF2": -0.31, "r²SCAN+rVV10": -0.45, "optB88-vdW": -0.08, "RPBE": 0.02, "range": "0.47 eV, 219% of their mean size (0.37 eV without RPBE)", "signs": "too near zero to tell"}, "in_rev-vdW-DF2": {"apart": {"Ru(cod)(CO)3*": "Ru to 2 Ru; C to 3 Ru (×2); C to 2 Ru; O to 1 Ru", "Ru(CO)3*": "Ru to 3 Ru; C to 3 Ru; C to 1 Ru (×2)", "cod*": "C to 2 Ru (×4); H to 1 Ru (×4)"}, "along_the_path": {"before": {"eV_against_the_top_on_the_structures_mesh": -1.87, "parting_Ru1–C2_Å": 2.27, "bonded": "Ru to 3 Ru; C to 2 Ru; O to 1 Ru (×3); C to 3 Ru (×2)"}, "top": {"eV_against_the_top_on_the_structures_mesh": 0.0, "parting_Ru1–C2_Å": 3.17, "bonded": "Ru to 3 Ru; C to 1 Ru; H to 1 Ru; C to 2 Ru; O to 1 Ru (×3); C to 3 Ru (×2)"}, "after": {"eV_against_the_top_on_the_structures_mesh": -0.87, "parting_Ru1–C2_Å": 4.83, "bonded": "Ru to 3 Ru; C to 2 Ru (×5); H to 1 Ru (×2); O to 1 Ru (×3)"}}, "at_the_top": {"bonds_to_the_slab_Å": {"Ru1–Ru(s)": [2.75, 2.77, 2.79], "C12–Ru(s)": [2.33], "C22–Ru(s)": [2.02, 2.23], "O23–Ru(s)": [2.26], "C24–Ru(s)": [2.07, 2.18, 2.52], "O25–Ru(s)": [2.29], "C26–Ru(s)": [2.13, 2.14, 2.21], "O27–Ru(s)": [2.22]}, "own_bonds_Å": {"C2–C4": 1.35, "C4–C6": 1.51, "C6–C9": 1.56, "C9–C12": 1.5, "C12–H13": 1.16, "C12–C14": 1.36, "C14–C16": 1.49, "C2–C19": 1.51, "C16–C19": 1.56, "Ru1–C22": 1.98, "C22–O23": 1.25, "Ru1–C24": 1.98, "C24–O25": 1.24, "Ru1–C26": 1.98, "C26–O27": 1.26}, "bader_charge_e": -1.41, "bader_charges_e": {"Ru1": 0.51, "C2": -0.07, "C4": -0.04, "C6": 0.05, "C9": 0.05, "C12": -0.13, "C14": -0.06, "C16": 0.05, "C19": 0.04, "C22": 0.43, "O23": -1.08, "C24": 0.43, "O25": -1.06, "C26": 0.33, "O27": -1.06}, "work_function_eV": {"clean": 5.29, "with_it": 4.35}, "d_band_centre_of_the_bonded_atoms_when_clean_eV": -1.46, "largest_move_of_a_slab_atom_Å": 0.2, "wavenumbers_cm-1": "35i 38 59 70 84 98 114 122 136 138 155 161 170 196 205 224 243 244 259 290 292 302 312 315 357 364 409 487 494 504 521 585 603 666 701 774 794 813 838 848 899 937 944 960 978 1006 1049 1107 1135 1153 1184 1191 1202 1235 1265 1280 1288 1317 1333 1344 1374 1409 1414 1433 1439 1457 1459 1552 1621 2252 2722 2915 2934 2955 2962 2976 2984 2991 2998 3016 3048"}}, "notes": ["Whatever has over nine atoms other than H is in a wider cell than the rest. Each energy is taken against its own cell's clean slab."], "notes_on_the_results": {"doubts": ["Ru(cod)(CO)3* has a ligand that touches its Ru only by another atom than the usual C, which is 2.65 Å away.", "Ru(cod)(CO)3* has a ligand that touches its Ru only by another atom than the usual C, which is 2.76 Å away.", "Ru(CO)3* has a ligand that touches its Ru only by another atom than the usual C, which is 2.60 Å away."]}, "run_times": ["a search for a fragment's poses with the learned potential PET-MAD (127 atoms): 1,693 s on 16 vCPUs (Intel Xeon).", "a search for a step's saddles with the learned potential PET-MAD (127 atoms): 4,880 s on 16 vCPUs (AMD EPYC).", "rev-vdW-DF2 search for a saddle and its ends in our DFT code, with the learned potential PET-MAD choosing the steps, 2 runs (127 atoms): 5,126 to 17,953 s each on 16 vCPUs (AMD EPYC).", "rev-vdW-DF2 relaxation of a slab in our DFT code (100 atoms): 82 s on 16 vCPUs (AMD EPYC).", "rev-vdW-DF2 single point on a slab in our DFT code, with a search for lower electronic states, 3 runs (100 to 127 atoms): 47 to 943 s each on 16 vCPUs (AMD EPYC).", "r²SCAN+rVV10 single point on a slab in our DFT code, with a search for lower electronic states, 2 runs (100 to 127 atoms): 266 to 333 s each on 16 vCPUs (AMD EPYC).", "optB88-vdW single point on a slab in our DFT code, with a search for lower electronic states, 2 runs (100 to 127 atoms): 78 to 263 s each on 16 vCPUs (AMD EPYC, Intel Xeon).", "RPBE single point on a slab in our DFT code, with a search for lower electronic states, 2 runs (100 to 127 atoms): 54 to 97 s each on 16 vCPUs (AMD EPYC).", "searches for saddles and their ends with a learned potential, and not DFT (127 atoms): 30 s on one shared H100.", "rev-vdW-DF2 relaxation of a held top in our DFT code, with the learned potential PET-MAD choosing the steps (127 atoms): 406 s on 16 vCPUs (Intel Xeon).", "rev-vdW-DF2 force constants of an adsorbate by finite differences in our DFT code, 5 runs (127 atoms): 1,020 to 1,586 s each on 16 vCPUs (AMD EPYC, Intel Xeon)."]}